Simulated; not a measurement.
{"step": "Mo(C6H6)(CO)3* → Mo(CO)3* + C6H6*", "covered_by": "CO*, 16 in the cell, or 9.1 a nm²", "abbreviations": {"C6H6": "benzene, C6H6"}, "face": "Mo(110)", "about": "Part of a network of reactions for the thermal atomic layer deposition of Mo on itself. The slab was cut from the crystal at rev-vdW-DF2's lattice (a = 3.149 Å), and is 6.7 Å thick, with its lowest 50% of atoms held. In rev-vdW-DF2's tests of this slab with Cl, CO and an adatom, a finer k-mesh than the energies' moved an energy of adsorption by up to 0.03 eV (1.5%), a wider cell (where the site was the same) by 0.02 eV (0.8%), and more held layers by 0.02 eV (0.9%), where the percentages are of those energies' mean size. ", "method": "Plane-wave PAW DFT in our DFT code. rev-vdW-DF2 made the structures and vibrations, from starts that learned potentials proposed, and r²SCAN+rVV10, optB88-vdW and RPBE are single points on those structures. optB88-vdW is close kin to rev-vdW-DF2, so their agreement shows little. RPBE has no dispersion, so it binds large fragments too weakly, to the slab and to each other. A star marks what is adsorbed. Energies are electronic, with no zero-point energy unless they say so. PET-MAD ran with D3 dispersion. The slab is Mo100, with its lowest 50 atoms held, in a cell of 1.75 nm² by 27.5 Å, with a dipole correction. Its k-mesh is 2×2 shifted for structures and 3×3 for energies, which are extrapolated from a Gaussian smearing of 0.2 eV. Each energy had a search for lower electronic states. rev-vdW-DF2's also tested for a magnet, and the other methods have spin only where it found one. In a bond or a structure the slab's atoms are marked (s) and the layer's (l), and z is from the slab's highest atom under the layer alone. Atoms count as bonded within 1.22 times the sum of their covalent radii plus 0.1 Å, and hollows of different stacking aren't told apart. Wavenumbers are with the slab held still, so by the reduced mass the stretch of a bond to one of its atoms is too low, by up to about half where that atom is much the lighter. The layer is held still too, so the stretch of a heavy atom's bond to one of its light atoms can be several times too low. The layer's copies are spectators, and whatever the equation names is added to them. Every structure has that same count, which stay whole on the slab but are arranged anew, and its energy is taken against the layer alone, as its own search arranged it, which needn't be the lowest way. What is added can squeeze the spectators into the rest of a small cell, which can cost more than on a wide face at this coverage. Only a metal atom that is added, bare or in a complex, may bond to spectators, and not if one of its ligands is their like. Any other bond to one counts as another species, and so as another step. Whether such a layer would form, or last at a process's temperature, isn't tested here. Each reactant and product is at its lowest found, in a cell of its own with the whole layer. But Mo(C6H6)(CO)3* was sought by landing the free molecule, so a lower form may lie behind a barrier. A path may pass through such a form, and the values still count from the given one.", "the_layer_alone_in_rev-vdW-DF2": {"copies_by_their_bonds": {"C to 1 Mo": 5, "C to 3 Mo": 4, "C to 2 Mo": 3, "C to 2 Mo; O to 1 Mo": 2, "C to 3 Mo; O to 1 Mo": 1, "C to 4 Mo; O to 2 Mo": 1}}, "search": "The learned potential PET-MAD began 64 scans, tried tops in 64 further arrangements of the spectators, and refined the lowest. DFT tried 4 of its lowest paths, and a lower one may exist. Moves between sites, of the spectators too, are taken to be faster than the step.", "known_errors": ["Against 15 barriers of small molecules on Ru, Rh, Ir and NiAl, derived from measurements (three are those of functionals that match molecular beams, one of them RPBE), the mean absolute error was 0.41 eV (46% of the mean size) in rev-vdW-DF2, 0.50 (55%) in r²SCAN+rVV10, 0.35 (39%) in optB88-vdW and 0.16 (18%) in RPBE. On average rev-vdW-DF2 put the 7 from the gas 0.56 eV (77%) too low, the 5 splittings on the surface 0.29 eV (31%) too low and the 3 recombinations 0.28 eV (22%) too high. In rev-vdW-DF2, 29 differences between them of over 0.2 eV (0.87 on average) were 58% off, and 86% had the right sign. So rev-vdW-DF2 missed our pass mark (0.2 eV and 25%, with differences under 50% off and 85% right in sign). RPBE met it. Trends between faces are barely tested. No measured case had a halogen, a precursor or a large ligand, or was on Mo or a silicide.", "In all 26 whole reactions that were checked against tabulated enthalpies (of metal halides, carbonyls and RuO₄), all four methods put the way from the gaseous precursor to the film too far uphill, by a mean 1.6 to 1.9 eV a molecule (47% to 57% of the mean size). Their spread doesn't show this error, and how it's shared among the steps is unknown.", "That check is of clean faces. Among spectators only two values were checked, water's binding among O on Ru and CO's barrier to burning among O on Rh (with 0.44 of a layer, against the measured 0.5), and the mean absolute error was 0.18 eV (20% of the mean size) in rev-vdW-DF2, 0.33 (37%) in r²SCAN+rVV10, 0.18 (21%) in optB88-vdW and 0.27 (30%) in RPBE. These are too few for a pass.", "A lower arrangement may exist. A fragment that is no step's reactant has seldom had such a start.", "It found one for 1 of the 2 that had none.", "In 14 random cases with no spin in the narrower cells, VASP's r²SCAN+rVV10 gave the saddles' heights over their two ends within 0.008 eV of this program's on average (1.0% of their mean size), and 0.04 eV at worst."], "outcome": "On the lowest proposed path DFT couldn't converge this step's saddle, so the barrier is only an estimate, which may be too high or too low. The top is no stationary point: DFT relaxed it with its reacting coordinates held where PET-MAD's path was highest, and with springs on any other bond within the adsorbate that was about to part. Its distances from the slab were held too, as a first relaxation slid away from that point or was otherwise unsound. ", "in_rev-vdW-DF2": {"apart": {"Mo(C6H6)(CO)3*": "Mo to 3 Mo; C to 3 Mo (×3); O to 2 Mo (×2); O to 1 Mo"}, "at_the_top": {"bonds_to_the_slab_Å": {"Mo1–Mo(s)": [2.84, 2.85, 3.04], "C4–Mo(s)": [2.4], "H5–Mo(s)": [2.09], "C14–Mo(s)": [2.15, 2.18, 2.33], "O15–Mo(s)": [2.09, 2.24, 2.33], "C16–Mo(s)": [2.15, 2.25, 2.44], "O17–Mo(s)": [2.12], "C18–Mo(s)": [2.2, 2.22, 2.41], "O19–Mo(s)": [2.16, 2.27]}, "own_bonds_Å": {"C2–C4": 1.41, "C4–C6": 1.41, "C6–C8": 1.39, "C8–C10": 1.4, "C2–C12": 1.39, "C10–C12": 1.39, "Mo1–C14": 1.99, "C14–O15": 1.38, "Mo1–C16": 1.95, "C16–O17": 1.28, "Mo1–C18": 1.96, "C18–O19": 1.34}, "bader_charge_e": -2.4, "bader_charges_e": {"Mo1": 1.21, "C2": 0.02, "C4": -0.2, "C6": 0.02, "C8": -0.02, "C10": -0.03, "C12": 0.01, "C14": -0.32, "O15": -1.08, "C16": -0.02, "O17": -1.04, "C18": -0.19, "O19": -1.04}, "work_function_eV": {"the_layer_alone": 6.41, "with_it": 5.58}, "wavenumbers_cm-1": "57 78 123 128 144 150 157 183 195 242 256 262 282 309 347 358 364 373 399 415 442 452 477 595 597 607 638 699 714 732 845 902 948 954 966 986 991 1006 1024 1066 1103 1117 1158 1178 1311 1332 1343 1432 1458 1558 1576 2535 3082 3098 3108 3139 3160", "to_the_nearest_spectators_Å": ["H3–C(l) 2.29", "O17–C(l) 2.60", "O15–C(l) 2.78"]}}, "notes": ["The clean face's top is no saddle."], "doubts": ["Some of these results are doubtful; see the notes after them."], "notes_on_the_results": {"doubts": ["On PET-MAD 14 of 112 starts of Mo(C6H6)(CO)3* on the clean face broke up, so it may split as it lands. Its state is only the lowest that stayed whole."]}, "run_times": ["a search for a fragment's layers with the learned potential PET-MAD (166 atoms): 9,360 s on 16 vCPUs (AMD EPYC).", "anneals by molecular dynamics, and relaxations with a learned potential, and not DFT (132 atoms): 78 s on one shared H100.", "relaxations with a learned potential, and not DFT (132 atoms): 2 s on one shared H100.", "rev-vdW-DF2 relaxation of a slab in our DFT code, 4 runs (132 atoms): 332 to 587 s each on 16 vCPUs (AMD EPYC, Intel Xeon).", "rev-vdW-DF2 single point on a slab in our DFT code, with a search for lower electronic states, 2 runs (132 atoms): 164 to 453 s each on 16 vCPUs (AMD EPYC, Intel Xeon).", "a search for a fragment's poses with the learned potential PET-MAD (119 atoms): 2,247 s on 16 vCPUs (AMD EPYC).", "a search for a step's saddles with the learned potential PET-MAD, 2 runs (119 to 151 atoms): 4,158 to 6,224 s each on 16 vCPUs (AMD EPYC, Intel Xeon).", "a search for a fragment's poses among spectators with the learned potential PET-MAD (151 atoms): 1,855 s on 16 vCPUs (Intel Xeon).", "rev-vdW-DF2 search for a saddle and its ends in our DFT code, with the learned potential PET-MAD choosing the steps (151 atoms): 4,959 s on 16 vCPUs (AMD EPYC).", "a run of our DFT code that needed more memory, 2 runs (132 to 151 atoms): 203 to 417 s each on 16 vCPUs (AMD EPYC, Intel Xeon).", "rev-vdW-DF2 single point on a slab in our DFT code, with a search for lower electronic states, 2 runs (132 to 151 atoms): 766 to 1,333 s each on 32 vCPUs (Intel Xeon).", "r²SCAN+rVV10 single point on a slab in our DFT code, with a search for lower electronic states, 2 runs (132 to 151 atoms): 353 to 783 s each on 16 vCPUs (AMD EPYC, Intel Xeon).", "optB88-vdW single point on a slab in our DFT code, with a search for lower electronic states, 2 runs (132 to 151 atoms): 203 to 204 s each on 16 vCPUs (AMD EPYC, Intel Xeon).", "RPBE single point on a slab in our DFT code, with a search for lower electronic states, 2 runs (132 to 151 atoms): 112 to 350 s each on 16 vCPUs (AMD EPYC, Intel Xeon).", "rev-vdW-DF2 relaxation of a held top in our DFT code, with the learned potential PET-MAD choosing the steps (151 atoms): 750 s on 16 vCPUs (Intel Xeon).", "rev-vdW-DF2 force constants of an adsorbate by finite differences in our DFT code, 4 runs (151 atoms): 1,414 to 3,126 s each on 16 vCPUs (Intel Xeon)."]}